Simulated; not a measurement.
{"formula": "Np2AmO6", "space_group": "P-3m1", "property": "magnetic ground state among collinear orders", "method": {"name": "r²SCAN+U (U = 1 eV on Np)", "program": "dft", "known_error": "Our tests don't give its error for the magnetic order of a compound of Np or Pu, and it can choose the wrong order, or give one to a crystal that really has none."}, "notes": ["The moments are spins alone, and a site's is that within a sphere whose radius is about 0.4 of its atom's shortest bond.", "A label such as O1 counts that element's sites, in the structure's order.", "The values with spin–orbit coupling rest on a further run, with no atom moved and the spins started along c. All the others leave it out. A small change in an actinide's spin doesn't show that the coupling matters little.", "The polarisation is averaged over about 0.1 eV.", "Nearly all the compounds of Am from which the hull is built are copies of like elements' compounds, so a missing competing phase is likelier than usual.", "A partly filled 5f shell has several states in r²SCAN, and a calculation can end in one that is up to 0.1 eV per atom above the lowest, with another gap and another ranking of the magnetic orders. In our tests against measurement, r²SCAN bound trivalent americium too weakly, by about 0.8 eV for each Am atom, and tetravalent by 0.4. So it can make americium divalent where it really isn't.", "The moments on neptunium and americium are the spins alone, without the orbital moment, which opposes the spin and is usually as large or larger. The real moments on neptunium and americium, and their order, may be quite different, or they may vanish."], "caution": "Some of these results are doubtful; see the notes after them.", "values": {"magnetic_order": "ferromagnetic", "kind_of_order_is_decided_in_this_method": false, "net_moment_μB_per_formula_unit": 11.0, "magnetisation_T": 1.07, "site_moments_μB": {"Np": 2.61, "Am": 4.98, "O1": -0.05, "O2": -0.13}, "spin_polarisation_at_fermi_level_percent": 100, "whole_band_gap_of_the_insulating_spin_eV": 3.99, "with_spin_orbit": {"sizes_of_spin_moments_μB": {"Np": 2.46, "Am": 4.76}, "net_spin_moment_μB_per_formula_unit": 10.56}, "without_it_on_the_same_k_points": {"sizes_of_spin_moments_μB": {"Np": 2.61, "Am": 4.98}, "net_spin_moment_μB_per_formula_unit": 11.0}, "list_of_orders": [{"order": "parallel spins", "energy_meV_per_magnetic_atom": 0}, {"order": "spins opposed in none of the Am–Np pairs at 3.85 Å and all of the Np–Np pairs at 3.89 Å", "energy_meV_per_magnetic_atom": 0.4}, {"order": "spins opposed in half of the Am–Np pairs at 3.85 Å and half of the Np–Np pairs at 3.89 Å", "energy_meV_per_magnetic_atom": 19.7}, {"order": "Am opposed to Np (spins opposed in all of the Am–Np pairs at 3.85 Å and none of the Np–Np pairs at 3.89 Å)", "energy_meV_per_magnetic_atom": 40}]}, "structure": {"cell": {"a": 3.8, "c": 9.54}, "sites": [["Np", "2d", "1/3", "2/3", 0.3319], ["Am", "1a", 0, 0, 0], ["O", "2c", 0, 0, 0.2524], ["O", "2d", "1/3", "2/3", 0.0851], ["O", "2d", "1/3", "2/3", 0.5832]], "relaxed_in": "r²SCAN+U (U = 1 eV on Np)", "starting_structure": "a guess, made by putting other elements into another crystal's structure, with its cell estimated from like compounds, by learned potentials and a fit to DFT's volumes"}, "ground_state": {"method": "r²SCAN+U", "program": "dft", "energy_above_hull_meV_per_atom": 6}, "notes_on_the_results": {"notes": ["By their coarse meshes of k-points, the list's energies can be several meV off.", "The magnetic order is undecided, since the lowest states are too close to rank with confidence. One of them has opposed spins and no net moment, and the values are for another.", "This is the lowest state found from ten collinear starts. The list's distances and energies, per Np or Am atom, are from rougher runs with fewer k-points, on the structure relaxed from parallel spins. With the two compared states relaxed and with the full k-points, the best other state lies 0.3 meV per Np or Am atom higher. The list leaves out further states, from +20 up.", "The electrons with a U may settle in several states, and this is the lowest that a search found in this cell.", "It is a half-metal, with its gap in the minority spin. r²SCAN puts the filled 5f levels of americium too high and the empty ones too low, which can close a gap, and then makes its magnetic order and spin polarisation unreliable. Such salts are usually insulators, so the real crystal may well have a gap."]}}